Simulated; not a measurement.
{"formula": "C16H16N2", "space_group": "P2_1/c", "property": "refractive index and optical absorption", "method": {"name": "r²SCAN+rVV10 by independent particles, moved to HSE06's gap, without excitons, local fields, phonons or spin–orbit coupling", "program": "dft", "known_error": "In our tests on three crystals of molecules or rare-gas atoms the refractive index was 6 to 9% too high, partly because their relaxed cells are denser than the measured ones."}, "notes": ["Local fields, which are strong in a molecule or a molecular ion, would lower the index most along its bonds, and can halve the birefringence.", "The onsets rest on HSE06's gap, which is too narrow in such crystals, and leave out excitons, which lower a real edge and so take back much of that error, or reverse it. In our two tests, that gap lay 0.3 and 0.4 eV above the measured edge of absorption.", "Coordinates of k are in the reciprocal axes of the conventional cell.", "The remaining notes are on the crystal's structure and ground state.", "In a crystal of molecules, the gap in r²SCAN+rVV10 was typically 35 to 45% narrower than by G₀W₀ in our tests."], "structure": {"cell": {"a": 5.913, "b": 12.992, "c": 8.467, "beta": 103.34}, "sites": [["C", "4e", 0.0541, 0.2406, 0.5005], ["C", "4e", 0.0794, 0.0812, 0.3554], ["C", "4e", 0.1561, 0.5931, 0.2254], ["C", "4e", 0.1809, 0.1565, 0.4669], ["C", "4e", 0.1793, 0.7514, 0.0782], ["C", "4e", 0.2203, 0.5082, 0.8203], ["C", "4e", 0.2675, 0.5184, 0.3458], ["C", "4e", 0.2821, 0.6784, 0.191], ["H", "4e", 0.1371, 0.2024, 0.0886], ["H", "4e", 0.166, 0.5803, 0.8673], ["H", "4e", 0.2039, 0.5184, 0.6902], ["H", "4e", 0.1876, 0.0571, 0.8506], ["H", "4e", 0.281, 0.6846, 0.5506], ["H", "4e", 0.3632, 0.1494, 0.5275], ["H", "4e", 0.4038, 0.0039, 0.3753], ["H", "4e", 0.4632, 0.6853, 0.2537], ["N", "4e", 0.4594, 0.5402, 0.4481]], "relaxed_in": "r²SCAN+rVV10", "starting_structure": "a measured one from the Crystallography Open Database"}, "values": {"refractive_index_at_long_wavelengths": 1.89, "electronic_permittivity": 3.58, "refractive_index_at_589_nm": 2.04, "refractive_index_at_589_nm_by_polarisation": {"at 37° from c": 1.64, "along b": 1.95, "at 50° from a": 2.44}, "birefringence_at_long_wavelengths": 0.572, "birefringence_at_589_nm": 0.801, "abbe_number": 6.2, "onset_of_direct_absorption_at_1_per_μm_eV": 3.17, "onset_above_band_gap_eV": 0.02, "onset_of_direct_absorption_at_10_per_μm_eV": 3.27, "direct_absorption_at_589_nm_per_μm": 0, "efficiency_of_an_ideal_solar_cell_0.5_μm_thick_by_direct_absorption_percent": 3.0}, "ground_state": {"method": "r²SCAN+rVV10", "program": "dft", "energy_above_hull_meV_per_atom": 189, "magnetic_order": "none"}, "notes_on_the_results": {"notes": ["Every transition is moved up by 0.71 eV, which makes the least direct gap 3.16 eV, as in HSE06. That is also its band gap.", "The transition across r²SCAN+rVV10's least direct gap, at the zone-boundary point k = (0.5, 0, 0), is weak: its Kane energy 2|p|²/m is 0.42 eV, as a mean over polarisations. The first transition at that point whose mean Kane energy is 1 eV or more lies 0.14 eV higher.", "Some polarisation reaches 1 per μm at 3.16 eV, and at 3.55 eV all of them do, a spread of 0.40 eV. The first polarisation lies along b and the last at 34° from a, 90° apart.", "Up to 10 eV, the mean ε₂, smoothed by 0.1 eV, has peaks of 11 at 3.4 eV, 0.94 at 4.2 eV and 2.8 at 5.8 eV.", "Sunlight (AM1.5G) offers 1.2 mA/cm² above the band gap of 3.16 eV, of which a film 500 nm thick on a mirror, with no reflection at its front, absorbs 1.1. With only the radiative loss of a perfect absorber with that gap, a film's efficiency would be 3.0%.", "The remaining notes are on the crystal's structure and ground state.", "Its volume ends 9% smaller than in the measured structure from which it began. The calculation leaves out thermal and zero-point expansion."]}, "run_times": {"this_property": ["HSE06 single point with band energies (68 atoms, 16 k-points, bands at 5 k-points): 40 s on 32 vCPUs (Intel Xeon).", "r²SCAN+rVV10 single point with independent-particle optics (68 atoms, 36 k-points, 18-point k-mesh for the optics, 248 bands, k·p interpolation between the k-points): 82 s on 16 vCPUs (Intel Xeon).", "r²SCAN+rVV10 single point with independent-particle optics (68 atoms, 36 k-points, 1 k-point for the optics, 87 empty bands): 36 s on 16 vCPUs (Intel Xeon).", "Together these used 53 vCPU-minutes."]}}